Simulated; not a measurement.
{"material": "amorphous Hf₆₃Sc₃₂La₅ oxide", "family": "amorphous high-κ oxides", "design": {"base": "Hf", "second": "Sc", "second_percent": 32, "third": "La", "third_percent": 5, "fourth": null, "fourth_percent": 0, "nitrogen": 0}, "nominal_atomic_percent": {"Hf": 22.38, "La": 1.78, "O": 64.48, "Sc": 11.37}, "method": "One cell of this glass, which learned potentials quenched from the melt and DFT then relaxed. One cell's values scatter about the glass's. Springs kept the hot anions from pairing. So fast a quench leaves more disorder than a real glass has, and the composition may really crystallise or unmix. VASP then calculated the cells in r²SCAN+rVV10 at one k-point, without spin. A cell counts as relaxed if no force is over 0.15 eV/Å. A learned potential proposes how the ions follow a strain or a field, and directions in which it slides are pinned. That can leave one cell's modulus a fifth too high. The moduli are Voigt's averages, an upper bound. Neighbours are counted within 1.32 times the cation's usual distance to its three nearest anions, and their means are over the cations. The mean bond length averages each kind of bond's median. The formation energy is from the elements' crystals and molecules, whose runs had their own cutoff and k-meshes, with no correction. The electrons' responses are plain r²SCAN's. The spectrum is of independent electrons on a finer mesh, with the empty bands raised by HSE06's shift. Tauc's line is fitted where α is 30,000 to 200,000 per cm, and no gap is given where it ends well below the cells' lowest transitions. The index is at 633 nm, from ε∞ in a finite field, with that spectrum's dispersion.", "check_against_measurements": {"summary": "Against measurements on dense films and bulk glasses of oxides and oxynitrides, this method's mean error, and its root-mean-square error in a change, were: density 1% low and 5% (45 cases); Young's modulus 18% low and 21% (29 cases); index 1% high and 3% (34 cases); dielectric constant κ 3% low and 37% (76 cases); Tauc gap 13% low and 23% (31 cases, and 1 with no value). Over amorphous materials of all sorts, they were 1% high and 2% for 50 bond lengths, and 1% high and 13% for 53 coordination numbers. No formation energy or thermal conductivity was compared.", "properties": {"density": {"bar": "met", "least_change_taken_as_resolved": "12%"}, "Young's modulus": {"bar": "missed, with an error in a change of 21% (23% among films), against a bar of 11% and 64% for predicting no change", "least_change_taken_as_resolved": "26%"}, "refractive index": {"bar": "missed, with an error in a change of 4.1% among films, against a bar of 3.5% and 19% for predicting no change", "least_change_taken_as_resolved": "7%"}, "dielectric constant κ": {"bar": "missed, with an error in a change of 37% (45% among films), against a bar of 15% and 90% for predicting no change", "least_change_taken_as_resolved": "57%"}, "Tauc gap": {"bar": "missed, with an error in a change of 23%, against a bar of 9% and 39% for predicting no change", "least_change_taken_as_resolved": "26%"}, "mean bond length": {"bar": "missed, with an error in a change of 2.7% among films, against a bar of 2% and 22% for predicting no change", "least_change_taken_as_resolved": "4%"}, "mean coordination number": {"bar": "missed, with an error in a change of 13% (15% among films), against a bar of 10% and 69% for predicting no change", "least_change_taken_as_resolved": "17%"}}}, "atoms_in_the_cell": {"Hf": 22, "La": 2, "O": 65, "Sc": 12}, "density_g_per_cm3": 7.511, "youngs_modulus_gpa": 118.457, "mean_coordination": 6.111, "mean_bond_length_angstrom": 2.129, "formation_energy_ev_per_atom": -3.75, "bulk_modulus_gpa": 109.084, "shear_modulus_gpa": 44.904, "failures": [], "structure_from_the_learned_potential": {"cubic_cell_side_angstrom": 10.873, "positions_angstrom": {"Hf": [[1.887, 7.501, 6.819], [7.084, 4.969, 4.662], [0.674, 10.406, 4.728], [2.348, 7.509, 10.015], [6.099, 7.305, 7.183], [7.499, 2.096, 2.202], [10.805, 9.666, 9.638], [4.615, 0.987, 4.597], [7.595, 9.572, 5.186], [9.381, 9.67, 2.447], [6.055, 8.31, 10.322], [10.617, 1.448, 8.039], [9.604, 3.788, 0.272], [4.172, 6.778, 1.881], [7.982, 0.11, 10.51], [2.192, 2.945, 5.566], [9.391, 7.093, 7.235], [4.791, 3.587, 2.428], [10.847, 5.629, 4.842], [5.77, 0.132, 7.753], [7.647, 1.825, 5.624], [2.004, 4.419, 1.197]], "La": [[1.501, 0.713, 1.134], [4.673, 1.828, 10.403]], "O": [[5.807, 9.05, 8.341], [10.11, 10.392, 0.572], [2.125, 4.125, 10.164], [4.431, 10.434, 6.235], [5.989, 8.325, 5.308], [10.835, 7.503, 5.896], [1.873, 6.282, 8.486], [8.864, 3.78, 2.187], [8.291, 4.795, 9.913], [2.243, 6.514, 1.027], [7.345, 3.754, 6.318], [0.631, 1.029, 3.364], [6.744, 1.138, 9.204], [5.625, 5.587, 5.903], [5.601, 1.875, 6.352], [3.492, 0.031, 0.761], [9.376, 0.072, 8.954], [0.506, 5.718, 2.988], [5.447, 3.689, 9.01], [3.874, 7.347, 6.531], [0.455, 3.068, 1.371], [5.669, 8.263, 1.808], [0.976, 8.531, 0.121], [7.843, 0.08, 1.806], [7.872, 8.71, 3.385], [3.576, 7.385, 3.7], [8.582, 1.992, 0.348], [8.056, 8.861, 10.282], [5.991, 5.79, 3.111], [5.385, 1.45, 2.384], [3.493, 4.117, 6.484], [10.344, 3.227, 9.219], [8.763, 1.89, 3.92], [10.286, 5.164, 7.178], [3.342, 4.993, 2.973], [4.055, 7.944, 10.849], [3.942, 10.291, 3.547], [1.905, 8.894, 8.457], [0.404, 0.066, 6.714], [1.088, 0.428, 9.395], [6.585, 0.334, 4.415], [9.334, 7.744, 1.591], [3.202, 2.791, 1.391], [8.809, 5.911, 4.61], [5.676, 6.625, 9.072], [10.537, 5.675, 0.32], [9.187, 2.277, 6.935], [5.973, 10.328, 10.862], [9.545, 10.168, 4.543], [7.088, 6.653, 0.402], [2.095, 9.202, 5.67], [0.425, 3.617, 4.782], [4.552, 5.111, 0.8], [7.563, 0.114, 6.704], [0.472, 9.115, 2.962], [3.787, 2.79, 4.18], [7.977, 8.37, 6.788], [1.851, 5.827, 5.59], [6.291, 3.319, 0.973], [7.749, 5.984, 7.545], [2.494, 0.989, 5.498], [3.954, 0.739, 8.504], [1.359, 2.662, 7.41], [6.514, 3.227, 3.83], [10.097, 7.768, 8.934]], "Sc": [[6.167, 4.969, 10.35], [1.128, 4.35, 8.526], [8.724, 4.108, 7.913], [7.308, 7.184, 2.338], [2.528, 10.758, 7.344], [0.459, 7.308, 1.812], [4.069, 8.855, 4.968], [5.333, 3.761, 7.098], [9.0, 6.903, 10.562], [10.398, 2.758, 3.229], [5.06, 10.349, 1.825], [3.744, 5.76, 4.946]]}}, "structure_relaxed_by_dft": {"cubic_cell_side_angstrom": 10.854, "positions_angstrom": {"Hf": [[1.894, 7.481, 6.813], [7.076, 4.96, 4.666], [0.673, 10.367, 4.717], [2.345, 7.526, 9.989], [6.089, 7.291, 7.165], [7.478, 2.084, 2.213], [10.738, 9.633, 9.625], [4.608, 1.01, 4.593], [7.581, 9.554, 5.178], [9.364, 9.659, 2.449], [6.051, 8.304, 10.289], [10.593, 1.441, 8.036], [9.592, 3.775, 0.27], [4.154, 6.784, 1.863], [7.955, 0.121, 10.49], [2.184, 2.949, 5.579], [9.375, 7.071, 7.187], [4.789, 3.604, 2.437], [10.846, 5.61, 4.831], [5.756, 0.14, 7.736], [7.639, 1.825, 5.614], [1.995, 4.423, 1.219]], "La": [[1.495, 0.716, 1.099], [4.637, 1.834, 10.384]], "O": [[5.793, 9.038, 8.315], [10.067, 10.38, 0.579], [2.129, 4.078, 10.157], [4.427, 10.422, 6.219], [5.98, 8.298, 5.284], [10.84, 7.495, 5.869], [1.878, 6.271, 8.483], [8.84, 3.782, 2.183], [8.283, 4.79, 9.898], [2.234, 6.509, 0.992], [7.34, 3.752, 6.311], [0.584, 0.988, 3.32], [6.722, 1.152, 9.186], [5.6, 5.556, 5.895], [5.59, 1.876, 6.34], [3.501, 0.026, 0.782], [9.336, 0.08, 8.935], [0.521, 5.663, 2.958], [5.443, 3.688, 9.007], [3.875, 7.331, 6.509], [0.449, 3.056, 1.361], [5.665, 8.256, 1.803], [0.957, 8.529, 0.124], [7.792, 0.065, 1.813], [7.854, 8.697, 3.374], [3.563, 7.372, 3.688], [8.573, 1.982, 0.362], [8.062, 8.851, 10.248], [5.969, 5.767, 3.119], [5.369, 1.47, 2.414], [3.441, 4.113, 6.575], [10.333, 3.223, 9.197], [8.751, 1.88, 3.913], [10.285, 5.146, 7.137], [3.308, 5.005, 2.938], [4.058, 7.942, 10.819], [3.948, 10.28, 3.54], [1.917, 8.885, 8.426], [0.404, 0.062, 6.696], [1.062, 0.404, 9.386], [6.572, 0.335, 4.405], [9.311, 7.735, 1.578], [3.203, 2.792, 1.414], [8.807, 5.906, 4.639], [5.675, 6.615, 9.055], [10.526, 5.667, 0.319], [9.18, 2.275, 6.911], [5.956, 10.316, 10.827], [9.518, 10.153, 4.543], [7.076, 6.648, 0.402], [2.102, 9.187, 5.667], [0.425, 3.596, 4.774], [4.56, 5.12, 0.807], [7.541, 0.111, 6.695], [0.461, 9.06, 2.977], [3.82, 2.871, 4.234], [7.96, 8.353, 6.774], [1.86, 5.802, 5.572], [6.273, 3.307, 0.974], [7.734, 5.967, 7.532], [2.49, 0.993, 5.441], [3.932, 0.757, 8.474], [1.367, 2.608, 7.405], [6.525, 3.218, 3.838], [10.084, 7.737, 8.896]], "Sc": [[6.166, 4.955, 10.347], [1.183, 4.328, 8.502], [8.718, 4.101, 7.894], [7.291, 7.17, 2.338], [2.52, 10.741, 7.318], [0.451, 7.289, 1.801], [4.064, 8.844, 4.951], [5.308, 3.763, 7.099], [8.984, 6.876, 10.53], [10.384, 2.743, 3.214], [5.087, 10.337, 1.84], [3.744, 5.745, 4.924]]}}, "run_times": ["melt and quench on the learned potential PET-MAD-S 1.6 (with VASP's single points, to correct its pressure), 6 runs (96 to 104 atoms): 6,813 to 11,972 s each on 4 vCPUs (AMD EPYC).", "r²SCAN+rVV10 relaxation in VASP, 6 runs (96 to 104 atoms): 769 to 1,343 s each on 16 vCPUs (AMD EPYC, Intel Xeon).", "r²SCAN response to a field in VASP, 4 runs (99 to 104 atoms): 1,399 to 4,602 s each on 16 vCPUs (AMD EPYC, Intel Xeon).", "r²SCAN+rVV10 force constants in VASP, 4 runs (99 to 104 atoms): 1,242 to 1,693 s each on 16 vCPUs (AMD EPYC).", "r²SCAN+rVV10 elastic constants in VASP, 5 runs (96 to 104 atoms): 1,011 to 1,949 s each on 16 vCPUs (AMD EPYC, Intel Xeon).", "HSE06 levels in VASP, 4 runs (99 to 104 atoms): 434 to 542 s each on 16 vCPUs (AMD EPYC).", "r²SCAN optical spectrum in VASP, 4 runs (99 to 104 atoms): 673 to 1,267 s each on 16 vCPUs (AMD EPYC, Intel Xeon).", "r²SCAN+rVV10 elastic constants in VASP, with no result: 2,021 s on 16 vCPUs (AMD EPYC)."]}